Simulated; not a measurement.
{"formula": "Ca4Hf4O11", "space_group": "Pm", "property": "effective masses", "method": {"name": "r²SCAN without spin–orbit coupling or phonons, as the bare bands' conductivity masses, averaged over each edge's carriers at 300 K", "program": "The DFT code and BoltzTraP2 26.3.1", "known_error": "In our tests against HSE06 with spin–orbit coupling, r²SCAN's mean masses were 8% off for the electrons of 12 semiconductors and 13% off for the holes of nine, which were mostly too light."}, "notes": ["A carrier's mass is the harmonic mean over directions.", "The distance to the next band is the least at one k-point, among the states within 0.1 eV of the edge.", "Coordinates of k are in the reciprocal axes of the conventional cell."], "structure": {"cell": {"a": 5.575, "b": 7.962, "c": 5.728, "beta": 89.97}, "sites": [["Ca", "1a", 0, 0, 0], ["Ca", "1a", 0.4799, 0, 0.4953], ["Ca", "1b", 0.4967, 0.5, 0.5778], ["Ca", "1b", 0.9656, 0.5, 0.0968], ["Hf", "2c", 0.4896, 0.2503, 0.0442], ["Hf", "2c", 0.989, 0.2503, 0.547], ["O", "1a", 0.5932, 0, 0.0866], ["O", "1a", 0.8892, 0, 0.5868], ["O", "1b", 0.0859, 0.5, 0.5077], ["O", "2c", 0.1902, 0.1968, 0.2475], ["O", "2c", 0.293, 0.1988, 0.7482], ["O", "2c", 0.69, 0.2998, 0.344], ["O", "2c", 0.789, 0.3025, 0.8454]], "relaxed_in": "r²SCAN", "starting_structure": "a calculated one from the Open Quantum Materials Database"}, "values": {"electron_mass_mₑ": 0.85, "electron_masses_by_direction_mₑ": {"at 44° from the normal to the ab plane": 0.4, "along b": 1.5, "at 44° from a": 2.8}, "electron_density_of_states_mass_mₑ": 1.1, "effective_density_of_conduction_states_at_300_K_per_cm3": 3e+19, "conduction_bottom_at": "zone-boundary point k = (0.5, 0.5, 0.5)", "distance_to_the_next_conduction_band_eV": 0.29, "hole_mass_mₑ": 0.67, "hole_masses_by_direction_mₑ": {"along b": 0.44, "at 38° from the normal to the bc plane": 0.68, "at 38° from c": 1.3}, "hole_density_of_states_mass_mₑ": 0.68, "effective_density_of_valence_states_at_300_K_per_cm3": 1.4e+19, "valence_top_at": "zone-boundary point k = (0.5, 0.5, 0.5)", "distance_to_the_next_valence_band_eV": "over 3"}, "ground_state": {"method": "r²SCAN", "program": "dft", "energy_above_hull_meV_per_atom": 68, "magnetic_order": "none"}, "notes_on_the_results": {"notes": ["Holes, whose edge lies at the zone-boundary point k = (0.5, 0.5, 0.5): 0.44 mₑ along b, 0.68 at 38° from the normal to the bc plane and 1.34 at 38° from c, with a harmonic mean of 0.67. Their density-of-states mass, with all bands and valleys, is 0.68 mₑ. At the edge's own wavevector, the next band lies 4.22 eV lower. Among the states within 0.1 eV of the edge, that vertical distance falls to about 4.07 eV.", "The remaining notes are on the crystal's structure and ground state.", "At its size, the gap in r²SCAN is typically 20 to 40% too narrow, by our tests, and can be under half the real one."]}, "run_times": {"this_property": ["r²SCAN single point with band energies, 6 runs (19 atoms, 96 k-points): from 17 s (bands at 31 k-points) to 40 s (bands at 273 k-points) on 16 vCPUs (AMD EPYC), summing to 3.0 min.", "BoltzTraP2, band interpolation and Boltzmann transport (19 atoms, 4 bands, 605 irreducible k-points): 32 s on 4 vCPUs (AMD EPYC).", "Together these used 51 vCPU-minutes."]}}